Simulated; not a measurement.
{"formula": "Sr4LaAg5", "space_group": "P4/mmm", "property": "optical response and colour of a metal", "method": {"name": "r²SCAN", "program": "dft", "known_error": "In our tests on 21 metals, its reflectance near 633 nm missed the measured one by 4 percentage points in the median, but by 19 to 28 in copper, TiN and AuAl₂, and in an earlier test by 38 in VN."}, "notes": ["The spectrum is that of independent particles, without local fields or spin–orbit coupling. The free electrons' damping isn't calculated, but taken as 0.1 eV. The transitions between bands are smeared by 0.1 eV, and their lifetimes, which would smooth peaks and dips, are left out.", "A reflectance is a flat surface's at normal incidence, and the colour is that of its mirror reflection in daylight. They and ε are means over polarisations. The film is free-standing and has that mean ε, and the sunlight is AM1.5G. The sphere is far smaller than the wavelength, and a value for a range is a mean over photon energy. The dip is the lowest clear local minimum from 390 to 750 nm, and its place is only rough.", "r²SCAN puts the filled d bands of Ag too high, so any transitions from them begin too low, in a true metal by some tenths of an eV. r²SCAN misplaces the f levels of La, so the transitions from or to them are unreliable.", "The lowest plasmon is taken as the first energy at which ε₁ rises through zero with an ε₂ under 2, or under 5 if that zero is sharp. The strongest peak of energy loss can lie far higher. Over 8 eV ε₁ often grazes zero, so the plasmon can be many eV wide, and another zero could have counted. Its energy hasn't been tested against measurement."], "structure": {"cell": {"a": 3.881, "c": 19.426}, "sites": [["Sr", "2g", 0, 0, 0.1979], ["Sr", "2g", 0, 0, 0.3998], ["La", "1a", 0, 0, 0], ["Ag", "1d", 0.5, 0.5, 0.5], ["Ag", "2h", 0.5, 0.5, 0.0892], ["Ag", "2h", 0.5, 0.5, 0.3005]], "relaxed_in": "r²SCAN", "starting_structure": "a calculated one from the Alexandria database"}, "values": {"unscreened_plasma_energy_of_free_electrons_eV": 4.16, "least_unscreened_plasma_energy_over_polarisations_eV": 3.69, "polarisation_of_plasmon_and_onset": "across c", "lowest_plasmon_eV": 10.14, "interband_onset_eV": null, "reflectance_percent": {"450 nm": 46, "550 nm": 43, "633 nm": 41, "650 nm": 43}, "permittivity_at_633_nm": {"ε1": -1.3, "ε2": 7.1}, "dip_in_reflectance": {"wavelength_nm": 610, "reflectance_percent": 39}, "interband_ε2": {"0.5 eV": 52, "0.75 eV": 26, "1 eV": 12, "1.25 eV": 8.3, "1.5 eV": 6.6, "2 eV": 7.1, "3 eV": 6.5, "5 eV": 4.0}, "plasmonic_quality_−ε1/ε2_at_633_nm": 0.18, "colour_CIELAB": {"L*": 71, "a*": -3, "b*": -4, "C*": 5}, "sunlight_absorbed_by_an_opaque_piece_percent": 40, "daylight_through_a_10_nm_film_percent": 44, "width_of_hyperbolic_range_eV": 0.0, "absorption_of_a_small_sphere_in_water_um2_per_um3": {"400 to 700 nm": 32, "700 to 1350 nm": 12}, "mean_interband_ε2_from_800_to_2500_nm": 18}, "ground_state": {"method": "r²SCAN", "program": "dft", "energy_above_hull_meV_per_atom": 47, "magnetic_order": "none"}, "notes_on_the_results": {"notes": ["The free electrons' plasma energy is 4.16 eV (4.4 across c and 3.7 along c). The plasmon is given for light polarised across c, where the crystal conducts best. That polarisation's ε₁ first rises through zero at 4.22 eV, but with an ε₂ of 3.2 that is too damped to count as a plasmon. With such a loss a zero counts only if its width is under a fifth of its energy, and this one's width is 1.78 eV. The lowest zero that is sharp, or has little loss, is the plasmon at 10.14 eV.", "Up to 8 eV, the mean ε₂ of the transitions between bands has local peaks of 9.3 at 2.3 eV and 4.4 at 4.8 eV. For light polarised across c, the ε₂ of the transitions between bands is already over 1 at 0.3 eV, the lowest energy that is looked at, so no onset is given. A clear window, in which it stays under 1 just above the plasmon, is looked for only where the plasmon lies under 5 eV.", "Between 0.5 and 5 eV, a small sphere of it in water absorbs with its most prominent peak at 3.68 eV, where its cross-section for each volume is 82 μm² per μm³ and ε is −1.6 + 3.7i. The sphere's plasmon needs ε₁ near −3.5 and a small ε₂.", "From 2.10 eV to 2.34 eV, ε₁ is negative for one polarisation and positive for another, and that is the widest of several such stretches. But to count as hyperbolic it has to be larger in size than ε₂ in both, and no such range is 0.05 eV wide. Within that stretch it comes nearest at 2.16 eV, where ε is −0.45 + 9.5i across c and 0.30 + 8.1i along c."]}, "run_times": {"this_property": ["r²SCAN single point with independent-particle optics (10 atoms, 256 k-points, 128-point k-mesh for the optics, 188 bands, k·p interpolation between the k-points): 2.3 min on 4 vCPUs (AMD EPYC)."]}}